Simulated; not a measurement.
{"formula": "PbMgNpO6", "space_group": "P-31c", "property": "altermagnetism and spin splitting", "method": {"name": "r²SCAN", "program": "dft", "known_error": "Its classing of a given order agreed with a second analysis for all 137 antiferromagnets in our tests, so it is as sure as the calculated order and structure."}, "notes": ["These values belong to the calculated collinear order, which may well not be the real one, and another order would have others.", "The values leave out spin–orbit coupling.", "The remaining notes are on the crystal's structure and ground state.", "A partly filled 5f shell has several states in r²SCAN, and a calculation can end in one that is up to 0.1 eV per atom above the lowest, with another gap and another ranking of the magnetic orders.", "The moments on neptunium are the spins alone, without the orbital moment, which opposes the spin and is usually as large or larger. The real moments on neptunium, and their order, may be quite different, or they may vanish.", "r²SCAN puts the filled 5f levels of neptunium too high and the empty ones too low, so the real gap may be much wider than r²SCAN's, as it was by 1.5 to 2 eV in our tests of three dioxides.", "r²SCAN can choose the wrong magnetic order, or give one to a crystal that really has none."], "caution": "The crystal's structure or ground state is in some doubt; see the notes after the results.", "structure": {"cell": {"a": 5.343, "c": 9.314}, "sites": [["Pb", "2b", 0, 0, 0], ["Mg", "2c", "1/3", "2/3", 0.25], ["Np", "2d", "2/3", "1/3", 0.25], ["O", "12i", 0.0043, 0.3435, 0.6324]], "relaxed_in": "r²SCAN", "starting_structure": "a calculated one from the Alexandria database"}, "values": {"is_altermagnet": false, "largest_spin_moment_within_a_sphere_μB": 1.02}, "ground_state": {"method": "r²SCAN", "program": "dft", "energy_above_hull_meV_per_atom": 66, "magnetic_order": "antiferromagnetic", "kind_of_order_is_decided_in_this_method": false}, "notes_on_the_results": {"notes": ["In the calculated order, spins are parallel out to 5.34 Å, and opposed in all of the Np–Np pairs at 5.59 Å and in all at 7.73 Å. The real crystal's pattern can be another.", "It isn't an altermagnet, since an inversion takes one spin's atoms to the other's, which makes the two spins' bands the same at every k-point. None of the orders that were searched is one.", "The remaining notes are on the crystal's structure and ground state.", "The magnetic order is undecided, since the lowest states are too close to rank with confidence."]}}